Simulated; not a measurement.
{"formula": "Sc2C", "space_group": "P-3m1", "property": "vacancy", "of": {"defect": "C vacancy", "charge": 0}, "method": {"name": "r²SCAN supercell, relaxed in a fixed cell", "program": "dft", "known_error": "In 25 pure metals the vacancy's energy was 0.3 eV from the measured one on average and up to 1.1 eV off; no alloy or metallic compound was checked, and of magnetic compounds only two oxides, whose O vacancies were 0.3 and 0.9 eV too high."}, "notes": ["It is in an antiferromagnetic supercell of 54 atoms that repeats every 10.0 Å.", "In the compound the chemical potential of C is at most its element's, and wherever it is lower, the vacancy costs less by as much.", "The remaining notes are on the crystal's structure and ground state.", "A real form can lie above another if it is made at high pressure or temperature. DFT can also misrank two forms, as r²SCAN puts rutile above anatase, and hcp Co above bcc."], "caution": "The crystal's structure or ground state is in some doubt; see the notes after the results.", "values": {"formation_energy_with_its_atom_put_in_its_element_eV": 1.71, "the_same_with_no_atom_moved_eV": 1.99, "element_as": "graphite (space group P6_3/mmc)", "change_of_net_moment_muB": 0.5}, "structure": {"cell": {"a": 3.338, "c": 5.611}, "sites": [["Sc", "2d", "1/3", "2/3", 0.2185], ["C", "1a", 0, 0, 0]], "relaxed_in": "r²SCAN", "starting_structure": "a calculated one from the Materials Project"}, "ground_state": {"method": "r²SCAN", "program": "dft", "energy_above_hull_meV_per_atom": 26, "magnetic_order": "antiferromagnetic"}, "notes_on_the_results": {"notes": ["Relaxing moves the nearest atoms: 6 Sc by 0.10 Å outwards on average.", "A learned potential (PET-OMat) gave DFT its first guess, and found no other low minimum by pushing the atoms around this vacancy.", "The remaining notes are on the crystal's structure and ground state.", "The crystal lies 26 meV per atom above another structure of this formula, one built by analogy with a form of Lu₂C, in space group R-3m.", "Only some starts reach its moments, and DFT often gives such a metal moments that the real one lacks, so this one's may not be real."]}, "run_times": {"this_property": ["The learned potential PET-OMat, relaxations of a supercell with a vacancy (53 atoms, 1 defect position): 20 s on 16 vCPUs (Intel Xeon).", "r²SCAN relaxation in a fixed cell, 2 runs (18 k-points, spin-polarised, 4 steps): 39 s (53 atoms) and 47 s (54 atoms) on 16 vCPUs (AMD EPYC).", "r²SCAN single point, 3 runs (spin-polarised): from 38 s (53 atoms, 18 k-points) to 2.0 min (53 atoms, 144 k-points) on 16 vCPUs (AMD EPYC), summing to 3.7 min.", "r²SCAN single point (6 atoms, 162 k-points, spin-polarised): 27 s on 4 vCPUs (AMD EPYC).", "Together these used 89 vCPU-minutes.", "Its runs, timed or not, include those on the perfect crystal, but not any shared ones behind its element's energy."]}}